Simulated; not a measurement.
{"formula": "Ta4BSe5", "space_group": "C2/m", "property": "relaxed structure and formation energy", "method": {"name": "r²SCAN", "program": "dft", "known_error": "On compounds other than oxides and halides in our tests, it missed measured formation enthalpies by 0.06 eV per atom and volumes by 1.6% on average. Its competing phases and elements may have used any of our builds. Put on one zero, their energies agreed within 0.13 meV per atom in nine of ten, but about one magnetic run in fifty ended in another state."}, "notes": ["A learned potential took the relaxation's first steps, and DFT finished it. No distortion of lower symmetry was looked for, except any that an order of spins or orbitals brings, so the crystal may be unstable against one.", "The values with spin–orbit coupling rest on a further run, with no atom moved. All the others leave it out.", "The hull is built from a list of measured and predicted phases of these elements, in the same method. Most of those were relaxed by a learned potential and then loosely by DFT, which in a few left the potential's cell as it was.", "In our tests the cohesive energies of 22 transition metals missed by 0.4 eV per atom on average, and a compound carries its elements' errors in proportion.", "The states at the Fermi level are averaged over about 0.1 eV.", "A label such as Ta1 counts that element's sites, in the structure's order.", "The formation energy is relative to bcc Ta, α-rhombohedral B and trigonal Se.", "Our list of phases has no other structure of this formula, so none was compared."], "structure": {"cell": {"a": 16.02, "b": 3.472, "c": 7.222, "beta": 102.85}, "sites": [["Ta", "4i", 0.1379, 0, 0.0707], ["Ta", "4i", 0.4989, 0, 0.2053], ["B", "2a", 0, 0, 0], ["Se", "2c", 0, 0, 0.5], ["Se", "4i", 0.3295, 0, 0.17], ["Se", "4i", 0.3371, 0, 0.6617]], "relaxed_in": "r²SCAN", "before_relaxation": {"source": "a calculated one from the Alexandria database", "space_group": "C2/m", "cell": {"a": 16.051, "b": 3.471, "c": 7.29, "beta": 102.67}, "sites": [["Ta", "4i", 0.1386, 0, 0.0702], ["Ta", "4i", 0.4985, 0, 0.2044], ["B", "2a", 0, 0, 0], ["Se", "2c", 0, 0, 0.5], ["Se", "4i", 0.3289, 0, 0.1726], ["Se", "4i", 0.3374, 0, 0.6608]]}}, "values": {"formation_energy_eV_per_atom": -0.92, "energy_above_hull_meV_per_atom": 0, "cohesive_energy_eV_per_atom": 5.98, "band_gap_eV": 0.0, "states_at_fermi_level_per_eV_per_atom": 0.21, "unenhanced_sommerfeld_coefficient_mJ_per_K2_per_mol_of_atoms": 0.49, "density_g_per_cm3": 9.58, "volume_Å3_per_atom": 19.58, "magnetic_order": "none", "formation_energy_with_spin_orbit_eV_per_atom": -0.917, "band_gap_with_spin_orbit_eV": 0.0, "states_at_fermi_level_with_spin_orbit_per_eV_per_atom": 0.21, "dimensions_of_bonding": 3, "is_polar": false, "nearest_neighbours_Å": {"Ta–B": 2.15, "Ta–Se": 2.56}, "neighbours": {"Ta1": "1 B at 2.15 Å, 5 Se (2 at 2.56, 2 at 2.59 and 1 at 2.99 Å) and 4 Ta at 3.14 Å [TaBSe₅ octahedron, uneven bonds, angles 79 to 101°]", "Ta2": "2 B at 2.29 Å (99° apart), 4 Se (1 at 2.59, 1 at 2.67 and 2 at 2.74 Å) and 5 Ta (1 at 2.97 and 4 at 3.14 Å) [TaB₂Se₄ octahedron, angles 79 to 99°]", "B": "6 Ta (2 at 2.15 and 4 at 2.29 Å)", "Se1": "4 Ta at 2.74 Å", "Se2": "4 Ta (2 at 2.59, 1 at 2.67 and 1 at 2.99 Å)", "Se3": "3 Ta (2 at 2.56 and 1 at 2.59 Å)"}, "lowest_mixture_of_other_formulas": [{"formula": "Ta7Se12", "space_group": "C2/m", "share_of_atoms": 0.767, "formation_energy_eV_per_atom": -0.907, "structure_is_by_analogy": true}, {"formula": "TaB", "space_group": "Cmcm", "share_of_atoms": 0.192, "formation_energy_eV_per_atom": -0.884, "structure_is_from": "the Materials Project"}, {"formula": "Ta11B2Se8", "space_group": "Pnnm", "share_of_atoms": 0.04, "formation_energy_eV_per_atom": -0.773, "structure_is_by_analogy": true}], "energy_above_that_mixture_meV_per_atom": -22}, "notes_on_the_results": {"notes": ["Through its 5 Se, Ta1 shares edges with 4 Ta, and corners with 5 Ta (Ta–Se–Ta 73 to 172°). Through its 4 Se, Ta2 shares an edge with 1 Ta, and corners with 9 Ta (Ta–Se–Ta 73 to 180°). That count leaves out B.", "The strongest bonds, judged by their lengths, form a three-dimensional network, which would be layers without the Ta–Se bonds of 2.99 Å or more.", "The relaxed crystal is itself among the listed phases, one from Alexandria.", "No lower state came from starting with parallel spins."]}, "run_times": {"relaxation_and_ground_state": ["The learned potential PET-MAD, first guess at the structure, which DFT may not use (10 atoms): 14 s on 4 vCPUs (AMD EPYC).", "r²SCAN single point, 2 runs (10 atoms): 13 s (200 k-points, light settings) and 18 s (60 k-points, spin-polarised) on 4 vCPUs (AMD EPYC).", "r²SCAN single point, 3 runs (10 atoms): from 8 s (200 k-points, spin-polarised, light settings) to 19 s (540 k-points) on 16 vCPUs (AMD EPYC), summing to 37 s.", "r²SCAN relaxation (10 atoms, 225 k-points, 6 steps): 14 s on 16 vCPUs (AMD EPYC).", "r²SCAN single point with band energies (10 atoms, 240 k-points, bands at 333 k-points): 14 s on 16 vCPUs (AMD EPYC).", "r²SCAN single point with density of states (10 atoms, 96 k-points, 768-point k-mesh for the density of states): 14 s on 16 vCPUs (AMD EPYC).", "r²SCAN+SOC single point with density of states (10 atoms, 96 k-points, 768-point k-mesh for the density of states): 33 s on 16 vCPUs (AMD EPYC).", "Together these used 33 vCPU-minutes."]}}